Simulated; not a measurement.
{"formula": "MgPdAuGa", "space_group": "F-43m", "property": "relaxed structure and formation energy", "method": {"name": "r²SCAN", "program": "dft", "known_error": "On alloys and other crystals with few anions or none in our tests, it missed measured formation enthalpies by 0.05 eV per atom and volumes by 1.5% on average. Its competing phases and elements may have used any of our builds. Put on one zero, their energies agreed within 0.13 meV per atom in nine of ten, but about one magnetic run in fifty ended in another state."}, "notes": ["A learned potential took the relaxation's first steps, and DFT finished it. No distortion of lower symmetry was looked for, except any that an order of spins or orbitals brings, so the crystal may be unstable against one.", "The values with spin–orbit coupling rest on a further run, with no atom moved. All the others leave it out.", "The hull is built from a list of measured and predicted phases of these elements, in the same method. Most of those were relaxed by a learned potential and then loosely by DFT, which in a few left the potential's cell as it was.", "In our tests the cohesive energies of 22 transition metals missed by 0.4 eV per atom on average, and a compound carries its elements' errors in proportion.", "The states at the Fermi level are averaged over about 0.1 eV.", "Our list of phases has no other structure of this formula, so none was compared."], "values": {"formation_energy_eV_per_atom": -0.541, "energy_above_hull_meV_per_atom": 92, "cohesive_energy_eV_per_atom": 3.56, "band_gap_eV": 0.0, "states_at_fermi_level_per_eV_per_atom": 0.29, "unenhanced_sommerfeld_coefficient_mJ_per_K2_per_mol_of_atoms": 0.68, "density_g_per_cm3": 10.44, "volume_Å3_per_atom": 15.81, "magnetic_order": "none", "formation_energy_with_spin_orbit_eV_per_atom": -0.546, "band_gap_with_spin_orbit_eV": 0.0, "states_at_fermi_level_with_spin_orbit_per_eV_per_atom": 0.29, "dimensions_of_bonding": 3, "is_polar": false, "nearest_neighbours_Å": {"Mg–Au": 2.74, "Mg–Pd": 2.74, "Pd–Ga": 2.74}, "neighbours": {"Mg": "4 Au at 2.74 Å, 4 Pd at 2.74 Å and 6 Ga at 3.16 Å", "Pd": "4 Mg at 2.74 Å, 4 Ga at 2.74 Å and 6 Au at 3.16 Å", "Au": "4 Mg at 2.74 Å, 4 Ga at 2.74 Å and 6 Pd at 3.16 Å", "Ga": "4 Pd at 2.74 Å, 4 Au at 2.74 Å and 6 Mg at 3.16 Å"}, "lowest_mixture_of_other_formulas": [{"formula": "MgAu", "space_group": "Pm-3m", "share_of_atoms": 0.5, "formation_energy_eV_per_atom": -0.61, "structure_is_from": "the Materials Project"}, {"formula": "PdGa", "space_group": "P2_13", "share_of_atoms": 0.5, "formation_energy_eV_per_atom": -0.656, "structure_is_from": "the Materials Project"}], "energy_above_that_mixture_meV_per_atom": 92}, "structure": {"cell": {"a": 6.324}, "sites": [["Mg", "4a", 0, 0, 0], ["Pd", "4c", 0.25, 0.25, 0.25], ["Au", "4d", 0.75, 0.75, 0.75], ["Ga", "4b", 0.5, 0.5, 0.5]], "relaxed_in": "r²SCAN", "before_relaxation": {"source": "a calculated one from the Alexandria database", "space_group": "F-43m", "cell": {"a": 6.393}, "sites": [["Mg", "4a", 0, 0, 0], ["Pd", "4c", 0.25, 0.25, 0.25], ["Au", "4d", 0.75, 0.75, 0.75], ["Ga", "4b", 0.5, 0.5, 0.5]]}}, "notes_on_the_results": {"notes": ["The formation energy is relative to hcp Mg, fcc Pd (ferromagnetic in r²SCAN, unlike the real metal; the moments lower that metal by about 10 meV per Pd atom), fcc Au and α-Ga.", "No lower state came from starting with parallel spins."]}, "run_times": {"relaxation_and_ground_state": ["The learned potential PET-MAD, first guess at the structure, which DFT may not use (4 atoms): 8 s on 4 vCPUs (AMD EPYC).", "r²SCAN single point, 4 runs (4 atoms): from 4 s to 9 s (both of those: 8×8×8 k-mesh, spin-polarised, light settings) on 4 vCPUs, summing to 23 s.", "r²SCAN relaxation, 2 runs (4 atoms): 11 s (9×9×9 k-mesh, 4 steps) and 19 s (15×15×15 k-mesh, 5 steps) on 4 vCPUs (AMD EPYC).", "r²SCAN single point with band energies (4 atoms, 9×9×9 k-mesh, bands at 132 k-points): 11 s on 4 vCPUs (Intel Xeon).", "r²SCAN single point with density of states (4 atoms, 13×13×13 k-mesh): 19 s on 4 vCPUs (Intel Xeon).", "r²SCAN+SOC single point with density of states (4 atoms, 13×13×13 k-mesh): 13 s on 16 vCPUs (Intel Xeon).", "Together these used 9.5 vCPU-minutes."]}}